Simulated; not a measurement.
{"formula": "K2Pu2HfSe6", "space_group": "C2/m", "property": "orbital make-up of the electronic states", "method": {"name": "r²SCAN+rVV10, with Löwdin's projections of the states", "program": "our DFT code", "known_error": "In our tests on 61 crystals, our DFT code and VASP agreed within 0.05 eV on a centre and 1 point on a share nine times in ten, but another choice of orbitals often changes a share by 10 to 60% of itself, and typically moves a centre by 0.1 eV, or by 0.3 for an early metal's d and 0.7 for a metal's p."}, "notes": ["Our DFT code projects the states on free atoms' orbitals, made orthogonal by Löwdin's method, and our own script averages over energy, so counts and shares are approximate.", "A shell's centre is the mean energy of the middle 80% of its filled states, over all its element's atoms, and its marks are the means around their 10% and 90% points. Its count includes its share of the bonds, so a formally empty shell has one too.", "Energies are from the valence-band top, and states are counted down to −12 eV, or −17 for K 3p, Pu 6d, Hf 5d and Se 4p. A shell may have gaps between its marks, so its centre is a mean and needn't be a level. Weight in a distant band can pull a mark far out, and the centre too.", "In reality the 5f states of Pu are much changed by spin–orbit coupling and by correlation, which are left out, so their figures are only a rough guide.", "The shares of the highest filled and the lowest empty state are means over any states that are degenerate with them. Those within 0.3 eV can differ, since a flatter band nearby can outweigh that state.", "The rest of the states lies in shells that aren't named, such as most elements' outer s, or in no orbital, as between the atoms. Most metals' empty p shells aren't projected on, so their neighbours' counts and shares take in part of that weight.", "The d shell of Pu is wide enough to take in part of the neighbours' states, so its weight in the filled states can be too high.", "These states are calculated without spin–orbit coupling, which would split Hf 5d and Se 4p.", "The remaining notes are on the crystal's structure and ground state.", "A partly filled 5f shell has several states in r²SCAN, and a calculation can end in one that is up to 0.1 eV per atom above the lowest, with another gap and another ranking of the magnetic orders.", "r²SCAN puts the filled 5f levels of plutonium too high and the empty ones too low, so the real gap may be much wider than r²SCAN's.", "r²SCAN+rVV10 can choose the wrong magnetic order, or give one to a crystal that really has none."], "caution": "The crystal's structure or ground state is in some doubt; see the notes after the results.", "values": {"filled_shells": {"K 3p": {"electrons_per_atom": 6.0, "centre_eV": -14.1, "lower_mark_eV": -14.2, "upper_mark_eV": -13.9}, "Pu 6d": {"electrons_per_atom": 2.0, "centre_eV": null, "lower_mark_eV": null, "upper_mark_eV": -1.8}, "Pu 5f": {"electrons_per_atom": 5.3, "centre_eV": -0.6, "lower_mark_eV": -1.9, "upper_mark_eV": 0.0}, "Hf 5d": {"electrons_per_atom": 2.5, "centre_eV": null, "lower_mark_eV": null, "upper_mark_eV": -2.2}, "Se 4p": {"electrons_per_atom": 4.6, "centre_eV": -2.53, "lower_mark_eV": -3.8, "upper_mark_eV": -1.4}}, "shares_within_0.3_eV_of_the_valence_band_top_percent": {"Pu 5f": 91, "Se 4p": 7, "Pu 6d": 1, "Hf 5d": 1, "the rest": 1}, "shares_within_0.3_eV_of_the_conduction_band_bottom_percent": {"Pu 5f": 86, "Se 4p": 7, "Hf 5d": 4, "Pu 6d": 2, "the rest": 2}, "shares_of_the_highest_filled_state_percent": {"Pu 5f": 86, "Se 4p": 12, "Pu 6d": 1, "Hf 5d": 1, "the rest": 1}, "shares_of_the_lowest_empty_state_percent": {"Pu 5f": 89, "Hf 5d": 5, "Se 4p": 3, "Pu 6d": 2, "the rest": 2}}, "structure": {"cell": {"a": 7.196, "b": 12.29, "c": 8.008, "beta": 107.9}, "sites": [["K", "4g", 0, 0.1724, 0], ["Pu", "4h", 0, 0.3336, 0.5], ["Hf", "2c", 0, 0, 0.5], ["Se", "4i", 0.2384, 0, 0.2981], ["Se", "8j", 0.226, 0.155, 0.703]], "relaxed_in": "r²SCAN+rVV10", "starting_structure": "a calculated one from the Alexandria database"}, "ground_state": {"method": "r²SCAN+rVV10", "program": "our DFT code", "energy_above_hull_meV_per_atom": 20, "magnetic_order": "antiferromagnetic"}, "notes_on_the_results": {"notes": ["Part of Pu 6d lies far down, among the s bands, which pull its lower mark down to −12.6 eV, and can pull its centre too, which comes out at −4.54 eV, so neither is given as a value.", "Part of Hf 5d lies far down, among the s bands, which pull its lower mark down to −9.9 eV, and can pull its centre too, which comes out at −3.52 eV, so neither is given as a value.", "The highest energy at which K 3p holds most of the states is −13.99 eV, and the next band begins 0.55 eV above that.", "The remaining notes are on the crystal's structure and ground state.", "The ground state's moments on plutonium are the spins alone, without the orbital moments that spin–orbit coupling brings. The real moments on plutonium, and their order, may be quite different, or they may vanish.", "In its magnetic order, a distortion shifts atoms by up to 0.02 Å, which is averaged out in the structure that is given."]}, "run_times": {"this_property": ["Our DFT code, r²SCAN+rVV10 single point with density of states, with its SCF unconverged (44 atoms, 3×3×3 k-mesh, 150-point k-mesh for the density of states, spin-polarised): 42 min on 16 vCPUs (Intel Xeon).", "Our DFT code, r²SCAN+rVV10 single point with density of states (44 atoms, 3×3×3 k-mesh, 150-point k-mesh for the density of states, spin-polarised): 89 min on 32 vCPUs (Intel Xeon).", "Together these used 58 vCPU-hours."]}}